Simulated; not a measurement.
{"material": "amorphous SiO₂/largely crystalline HfO₂ with an oxide layer of 50% In and 50% Ti", "family": "dipole layers between amorphous silica and largely crystalline hafnia", "design": {"dopant": "In", "codopant": "Ti", "share": 50}, "added_cations_1e14_per_cm2": {"In": 3.63, "Ti": 3.63}, "method": "Learned potentials made this structure. NEP89 quenched the two films, and PET-MAD relaxed them, and then, with every mass set to 25 u, melted the middle of the stack at 5000 K, held it at 3200 K for 4.5 ps, cooled it to 1400 K in 9 ps and then to 100 K, and relaxed it. r²SCAN at 500 eV (PAW, Γ point, dipole correction) then relaxed it for up to 12 steps, towards 0.12 eV/Å. Atoms tagged 0 stayed where the potentials put them, and those tagged 2 moved as one body. The undoped stacks' and crystalline oxides' values were calculated beforehand in the DFT code, with the same PAW files. A threshold shift is the vacuum step of a blank, which is the same stack with a layer of HfO₂, less this stack's.", "check_against_measurements": "This method missed its check: for six elements, differences between mean shifts were 0.32 V off, where 0.25 was allowed and predicting no change gives 0.44. That supports a large change's direction, and not its size. The other quantities are unchecked. No measured shift was compared for In. Measured with Ti alone, in other stacks: about +0.25 V for 1 nm of its oxide (Maeng et al., Applied Physics Letters 96, 082905, 2010).", "limits": "There is no silicon channel, gate metal or fixed charge, and the layer was put at the interface by hand. The potentials have no explicit long-range electrostatics. PET-MAD's energies favour large dipoles more than r²SCAN's do, so it probably exaggerates differences between layers. The slab's free faces can set its gap. The melt's height is fixed by an assumed volume for each oxide, which the added thickness mostly repeats.", "note": "This is one small glass. Its step scatters from glass to glass by 0.6 to 1.2 V, depending on the layer, so only the mean of many is a prediction. A state's shares are as the DFT code divides it among the atoms, and another division would give other shares.", "zero_of_the_shifts": "The blank only adds HfO₂ to HfO₂, which should shift nothing, yet its vacuum step lies 0.26 ± 0.05 V from that of the stack with no layer, for an unknown cause. So the zero of these shifts is unsure by about that much, and those from the blank were mostly more negative than the measured ones. This layer's mean shift is negative from the blank and positive from the stack with no layer, so the calculation doesn't show which way it moves a threshold.", "threshold_shift_of_all_cells_V": {"mean": -0.048, "standard_error": 0.059, "cells": 126, "mean_from_the_stack_with_no_layer": 0.223}, "r2SCAN": {"vacuum_step_hafnia_less_silica_eV": -0.862, "slab_gap_eV": 2.732, "highest_filled_state_shares": {"O": 0.95, "Si": 0.0, "Hf": 0.05, "In": 0.0, "Ti": 0.0}, "lowest_empty_state_shares": {"O": 0.51, "Si": 0.05, "Hf": 0.01, "In": 0.35, "Ti": 0.08}, "threshold_shift_V": -0.818, "largest_force_left_eV_per_angstrom": 0.11, "dopants": {"In": {"effective_coordination_number": 4.35, "oxygen_bond_angstrom": 2.109, "share_of_its_oxygens_on_Si": 0.47, "share_of_its_oxygens_on_Hf": 0.4}, "Ti": {"effective_coordination_number": 4.17, "oxygen_bond_angstrom": 1.849, "share_of_its_oxygens_on_Si": 0.27, "share_of_its_oxygens_on_Hf": 0.53}}, "Si_O_Si_bridges": 43, "oxygens_on_one_Si": 10, "O_O_bonds": 0}, "structure_from_the_learned_potentials": {"cell_angstrom": [10.5, 10.5, 29.0], "elements": "O O Si O O Si O Si Si O O O Si O O O O O O O O O O Si O O O O O Si Si O Si Si O O O O Si O O O O Si Si O Si Si Si O O Si Si O Si O O O Si O O O Si O Si O O Si O O O Si O O Hf O O O Hf O Hf O O O O O O Hf O O Hf O O O O O Hf O Hf O Hf O Hf O Hf Hf O Hf Hf Hf O Hf O O Hf O O Hf O Hf O Hf O O O O O O O O Hf Hf O Hf O O O O Hf O Hf O O O In Ti In O O In Ti O In O O O O Ti O Ti O O O O O O", "tags": "1011100100000111101111000110011001011110001000101000001011010010000110101212212112111221121111211222112222122221212121221122122111121112222112121111111111111111111111", "positions_angstrom": [[6.79, 6.899, 11.13], [4.267, 9.809, 8.848], [4.003, 0.702, 12.066], [9.488, 5.549, 13.183], [9.808, 2.962, 13.635], [1.011, 0.326, 6.801], [6.202, 9.382, 6.928], [7.106, 0.17, 12.067], [4.406, 6.244, 7.27], [1.91, 1.123, 5.7], [3.037, 5.492, 7.66], [6.726, 3.792, 5.24], [10.164, 8.204, 6.688], [1.077, 6.363, 10.028], [8.099, 0.184, 13.401], [2.892, 10.192, 12.76], [8.698, 3.8, 11.355], [7.624, 4.59, 7.658], [1.825, 9.448, 10.479], [5.497, 10.468, 12.139], [4.108, 2.058, 12.918], [3.419, 0.911, 10.527], [8.337, 10.475, 7.918], [10.288, 6.881, 9.23], [7.386, 8.302, 8.967], [1.933, 3.95, 9.416], [7.834, 9.35, 11.321], [5.408, 3.419, 7.522], [9.9, 5.67, 8.224], [1.699, 9.277, 12.119], [6.079, 6.91, 12.603], [10.489, 1.35, 7.506], [3.357, 1.663, 6.226], [1.674, 4.979, 10.63], [8.288, 2.269, 6.587], [0.72, 4.226, 11.698], [3.001, 5.451, 11.415], [0.56, 5.715, 15.327], [7.779, 7.948, 10.45], [9.252, 4.658, 5.736], [2.946, 2.609, 7.507], [0.332, 9.541, 6.075], [4.552, 7.364, 12.315], [2.288, 4.052, 7.836], [7.985, 3.82, 6.268], [8.599, 2.178, 9.222], [7.798, 2.828, 10.458], [4.647, 9.438, 7.307], [2.807, 10.282, 9.45], [0.233, 6.815, 6.053], [1.908, 10.267, 8.025], [6.268, 4.406, 8.511], [8.918, 1.454, 7.825], [4.84, 5.424, 5.904], [9.578, 5.974, 14.775], [10.433, 8.205, 8.302], [3.088, 6.01, 14.008], [6.541, 3.722, 9.935], [7.622, 9.087, 7.582], [9.248, 7.271, 10.427], [4.16, 0.255, 6.454], [5.475, 5.844, 8.478], [9.815, 4.11, 12.484], [4.175, 7.852, 7.06], [10.364, 5.351, 6.692], [8.543, 8.26, 6.529], [1.026, 4.237, 6.835], [3.14, 6.624, 12.528], [6.143, 5.402, 13.231], [4.233, 2.712, 5.31], [7.301, 1.567, 11.316], [5.255, 3.833, 5.925], [2.284, 3.17, 18.168], [6.619, 0.658, 23.699], [6.7, 2.557, 19.544], [6.622, 4.157, 23.709], [1.368, 0.656, 23.7], [7.907, 0.809, 19.298], [2.663, 9.398, 23.331], [7.99, 7.698, 19.947], [6.804, 5.872, 19.612], [9.389, 2.405, 21.94], [5.53, 0.684, 20.054], [5.202, 4.156, 15.772], [7.16, 2.876, 14.587], [9.06, 7.657, 23.752], [6.667, 5.904, 21.748], [4.061, 4.348, 17.615], [5.574, 4.19, 20.144], [6.664, 9.407, 21.742], [1.561, 5.998, 19.705], [5.084, 2.524, 18.175], [5.455, 9.325, 18.19], [2.736, 7.734, 19.806], [6.668, 2.414, 21.746], [0.219, 7.713, 20.112], [9.487, 4.322, 18.398], [1.416, 5.902, 21.748], [2.666, 2.401, 23.334], [6.62, 7.658, 23.701], [6.931, 9.464, 19.569], [10.298, 3.552, 16.494], [7.915, 9.404, 23.326], [4.136, 9.4, 21.94], [0.002, 0.655, 22.226], [7.916, 2.403, 23.33], [8.256, 5.979, 18.105], [7.916, 5.904, 23.333], [2.664, 5.899, 23.335], [0.001, 7.654, 22.227], [3.809, 7.651, 23.758], [4.299, 0.555, 18.345], [3.814, 4.15, 23.76], [1.892, 8.363, 15.246], [5.25, 7.652, 22.23], [0.186, 0.418, 20.058], [4.138, 5.902, 21.947], [9.551, 0.426, 18.038], [1.367, 7.651, 23.703], [0.004, 4.155, 22.23], [3.292, 5.332, 19.184], [1.612, 9.423, 19.541], [9.06, 0.652, 23.751], [9.387, 9.406, 21.934], [5.506, 5.911, 18.02], [3.808, 0.646, 23.753], [1.418, 2.411, 21.747], [1.445, 1.356, 14.975], [0.448, 4.208, 20.07], [2.769, 0.716, 19.67], [4.223, 7.543, 18.445], [5.255, 4.154, 22.234], [9.315, 7.546, 15.004], [1.257, 2.202, 19.609], [8.054, 4.121, 19.827], [4.14, 2.404, 21.946], [1.414, 9.402, 21.744], [9.063, 4.152, 23.754], [5.249, 0.652, 22.228], [5.47, 7.568, 20.085], [9.397, 7.629, 18.507], [1.371, 4.154, 23.708], [3.239, 6.42, 16.9], [9.388, 5.904, 21.944], [8.728, 8.673, 13.479], [8.585, 2.842, 15.846], [4.115, 2.426, 14.885], [1.921, 7.706, 12.399], [2.778, 3.687, 15.879], [2.138, 10.147, 16.125], [6.63, 4.572, 14.764], [9.951, 2.36, 18.74], [10.163, 0.972, 13.929], [7.824, 3.088, 17.422], [1.111, 1.018, 17.508], [0.272, 9.185, 17.99], [8.272, 9.257, 17.95], [2.154, 6.625, 15.444], [9.199, 1.073, 15.988], [1.384, 2.645, 16.492], [0.274, 5.992, 18.163], [8.362, 5.038, 15.439], [3.011, 9.335, 17.914], [0.234, 9.728, 12.8], [6.831, 7.938, 13.56], [3.896, 0.897, 16.306]]}, "structure_after_r2SCAN": {"cell_angstrom": [10.5, 10.5, 29.0], "elements": "O O Si O O Si O Si Si O O O Si O O O O O O O O O O Si O O O O O Si Si O Si Si O O O O Si O O O O Si Si O Si Si Si O O Si Si O Si O O O Si O O O Si O Si O O Si O O O Si O O Hf O O O Hf O Hf O O O O O O Hf O O Hf O O O O O Hf O Hf O Hf O Hf O Hf Hf O Hf Hf Hf O Hf O O Hf O O Hf O Hf O Hf O O O O O O O O Hf Hf O Hf O O O O Hf O Hf O O O In Ti In O O In Ti O In O O O O Ti O Ti O O O O O O", "tags": "1011100100000111101111000110011001011110001000101000001011010010000110101212212112111221121111211222112222122221212121221122122111121112222112121111111111111111111111", "positions_angstrom": [[6.79, 6.827, 11.083], [4.267, 9.809, 8.848], [3.983, 0.631, 12.054], [9.451, 5.508, 13.134], [9.806, 2.898, 13.575], [1.011, 0.326, 6.801], [6.202, 9.382, 6.928], [7.082, 0.114, 12.049], [4.406, 6.244, 7.27], [1.91, 1.123, 5.7], [3.037, 5.492, 7.66], [6.726, 3.792, 5.24], [10.164, 8.204, 6.688], [1.088, 6.356, 10.001], [8.077, 0.11, 13.373], [2.884, 10.106, 12.735], [8.649, 3.764, 11.348], [7.624, 4.59, 7.658], [1.83, 9.38, 10.447], [5.476, 10.392, 12.1], [4.099, 1.975, 12.914], [3.383, 0.883, 10.525], [8.337, 10.475, 7.918], [10.288, 6.881, 9.23], [7.386, 8.302, 8.967], [1.915, 3.927, 9.4], [7.812, 9.296, 11.306], [5.408, 3.419, 7.522], [9.9, 5.67, 8.224], [1.694, 9.198, 12.088], [6.085, 6.817, 12.558], [10.489, 1.35, 7.506], [3.357, 1.663, 6.226], [1.654, 4.958, 10.611], [8.288, 2.269, 6.587], [0.68, 4.204, 11.65], [2.997, 5.392, 11.383], [0.537, 5.602, 15.25], [7.768, 7.902, 10.438], [9.252, 4.658, 5.736], [2.946, 2.609, 7.507], [0.332, 9.541, 6.075], [4.564, 7.295, 12.287], [2.288, 4.052, 7.836], [7.985, 3.82, 6.268], [8.599, 2.178, 9.222], [7.762, 2.789, 10.455], [4.647, 9.438, 7.307], [2.799, 10.252, 9.451], [0.233, 6.815, 6.053], [1.908, 10.267, 8.025], [6.268, 4.406, 8.511], [8.918, 1.454, 7.825], [4.84, 5.424, 5.904], [9.552, 5.904, 14.73], [10.433, 8.205, 8.302], [3.104, 5.914, 13.968], [6.513, 3.687, 9.919], [7.622, 9.087, 7.582], [9.248, 7.25, 10.423], [4.16, 0.255, 6.454], [5.475, 5.844, 8.478], [9.789, 4.064, 12.452], [4.175, 7.852, 7.06], [10.364, 5.351, 6.692], [8.543, 8.26, 6.529], [1.026, 4.237, 6.835], [3.153, 6.558, 12.502], [6.127, 5.303, 13.162], [4.233, 2.712, 5.31], [7.274, 1.505, 11.282], [5.255, 3.833, 5.925], [2.237, 3.046, 18.104], [6.564, 0.534, 23.625], [6.648, 2.431, 19.483], [6.567, 4.034, 23.635], [1.313, 0.532, 23.626], [7.855, 0.699, 19.242], [2.608, 9.275, 23.257], [7.934, 7.579, 19.871], [6.746, 5.751, 19.539], [9.334, 2.282, 21.866], [5.472, 0.564, 19.976], [5.179, 4.081, 15.725], [7.134, 2.812, 14.512], [9.005, 7.534, 23.678], [6.612, 5.781, 21.673], [4.017, 4.229, 17.576], [5.504, 4.065, 20.057], [6.609, 9.284, 21.668], [1.498, 5.892, 19.638], [5.042, 2.397, 18.093], [5.402, 9.214, 18.116], [2.677, 7.622, 19.73], [6.613, 2.291, 21.671], [0.162, 7.598, 20.034], [9.444, 4.21, 18.34], [1.361, 5.778, 21.673], [2.611, 2.278, 23.259], [6.565, 7.535, 23.627], [6.872, 9.347, 19.497], [10.252, 3.452, 16.439], [7.86, 9.281, 23.252], [4.081, 9.277, 21.866], [-0.053, 0.532, 22.152], [7.861, 2.28, 23.256], [8.202, 5.854, 18.044], [7.861, 5.781, 23.258], [2.609, 5.776, 23.261], [-0.054, 7.531, 22.152], [3.754, 7.528, 23.684], [4.242, 0.444, 18.28], [3.759, 4.027, 23.685], [1.873, 8.259, 15.173], [5.195, 7.529, 22.156], [0.13, 0.298, 19.974], [4.083, 5.779, 21.873], [9.5, 0.318, 17.981], [1.312, 7.528, 23.628], [-0.05, 4.032, 22.156], [3.228, 5.237, 19.106], [1.556, 9.306, 19.472], [9.005, 0.529, 23.677], [9.332, 9.282, 21.86], [5.459, 5.798, 17.952], [3.753, 0.523, 23.679], [1.363, 2.288, 21.672], [1.393, 1.248, 14.925], [0.4, 4.09, 19.994], [2.713, 0.598, 19.6], [4.168, 7.433, 18.379], [5.2, 4.031, 22.16], [9.295, 7.473, 14.983], [1.2, 2.086, 19.54], [7.994, 3.991, 19.753], [4.085, 2.281, 21.872], [1.359, 9.279, 21.67], [9.008, 4.029, 23.679], [5.194, 0.529, 22.154], [5.417, 7.454, 20.006], [9.334, 7.516, 18.431], [1.316, 4.031, 23.634], [3.202, 6.312, 16.832], [9.333, 5.781, 21.869], [8.73, 8.593, 13.436], [8.55, 2.735, 15.793], [4.132, 2.328, 14.88], [1.932, 7.631, 12.366], [2.754, 3.573, 15.823], [2.076, 10.039, 16.074], [6.607, 4.503, 14.717], [9.897, 2.247, 18.672], [10.135, 0.898, 13.872], [7.76, 2.976, 17.337], [1.066, 0.912, 17.448], [0.221, 9.072, 17.91], [8.218, 9.157, 17.901], [2.13, 6.525, 15.385], [9.153, 0.968, 15.915], [1.343, 2.545, 16.427], [0.224, 5.88, 18.086], [8.339, 4.965, 15.386], [2.955, 9.224, 17.842], [0.215, 9.641, 12.73], [6.85, 7.832, 13.517], [3.854, 0.759, 16.229]]}, "run_times": ["melt and quench of 2 cells with the learned potential PET-MAD, 64 runs (166 atoms): 2,006 to 6,057 s each on 4 vCPUs (AMD EPYC, Intel Xeon).", "r²SCAN relaxation, 127 runs (166 atoms): 87 to 971 s each on 16 vCPUs (AMD EPYC, Intel Xeon).", "HSE06 single point, 4 runs (166 atoms): 554 to 1,938 s each on 16 vCPUs (AMD EPYC, Intel Xeon)."]}